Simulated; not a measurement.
{"formula": "RbLiTiI6", "space_group": "P312", "property": "orbital make-up of the electronic states", "method": {"name": "r²SCAN+rVV10, with Löwdin's projections of the states", "program": "our DFT code", "known_error": "In our tests on 61 crystals, our DFT code and VASP agreed within 0.05 eV on a centre and 1 point on a share nine times in ten, but another choice of orbitals often changes a share by 10 to 60% of itself, and typically moves a centre by 0.1 eV, or by 0.3 for an early metal's d and 0.7 for a metal's p."}, "notes": ["Our DFT code projects the states on free atoms' orbitals, made orthogonal by Löwdin's method, and our own script averages over energy, so counts and shares are approximate.", "A shell's centre is the mean energy of the middle 80% of its filled states, over all its element's atoms, and its marks are the means around their 10% and 90% points. Its count includes its share of the bonds, so a formally empty shell has one too.", "Energies are from the valence-band top, and states are counted down to −17 eV. A shell may have gaps between its marks, so its centre is a mean and needn't be a level. Weight in a distant band can pull a mark far out, and the centre too.", "The shares of the highest filled and the lowest empty state are means over any states that are degenerate with them. Those within 0.3 eV can differ, since a flatter band nearby can outweigh that state.", "The rest of the states lies in shells that aren't named, such as most elements' outer s, or in no orbital, as between the atoms. Most metals' empty p shells aren't projected on, so their neighbours' counts and shares take in part of that weight.", "These states are calculated without spin–orbit coupling, which would split I 5p and Rb 4p.", "The remaining notes are on the crystal's structure and ground state.", "The gap of a halide in r²SCAN+rVV10 is typically 25 to 35% too narrow, by our tests.", "With spin–orbit coupling a gap in r²SCAN+rVV10 is usually too narrow, so it needn't be nearer the real one than the gap without."], "structure": {"cell": {"a": 7.375, "c": 7.851}, "sites": [["Rb", "1a", 0, 0, 0], ["Li", "1d", "1/3", "2/3", 0.5], ["Ti", "1f", "2/3", "1/3", 0.5], ["I", "6l", 0.3761, 0.0169, 0.7041]], "relaxed_in": "r²SCAN+rVV10", "starting_structure": "a calculated one from the Alexandria database"}, "values": {"filled_shells": {"Rb 4p": {"electrons_per_atom": 6.0, "centre_eV": -10.04, "lower_mark_eV": -10.1, "upper_mark_eV": -10.0}, "Ti 3d": {"electrons_per_atom": 2.6, "centre_eV": -2.16, "lower_mark_eV": null, "upper_mark_eV": -1.2}, "I 5p": {"electrons_per_atom": 5.4, "centre_eV": -1.42, "lower_mark_eV": -2.8, "upper_mark_eV": -0.2}}, "shares_within_0.3_eV_of_the_valence_band_top_percent": {"I 5p": 98, "Ti 3d": 1, "the rest": 1}, "shares_within_0.3_eV_of_the_conduction_band_bottom_percent": {"Ti 3d": 82, "I 5p": 16, "the rest": 2}, "shares_of_the_highest_filled_state_percent": {"I 5p": 99, "the rest": 1}, "shares_of_the_lowest_empty_state_percent": {"Ti 3d": 86, "I 5p": 10, "the rest": 4}}, "ground_state": {"method": "r²SCAN+rVV10", "program": "our DFT code", "energy_above_hull_meV_per_atom": 60, "magnetic_order": "none"}, "notes_on_the_results": {"notes": ["Part of Ti 3d lies far down, among the s bands, which pull its lower mark down to −4.6 eV, so that isn't given as a value.", "The highest energy at which Rb 4p holds most of the states is −9.95 eV, and the next band begins 6.40 eV above that."]}, "run_times": {"this_property": ["Our DFT code, r²SCAN+rVV10 single point with density of states (9 atoms, 4×4×4 k-mesh, 567-point k-mesh for the density of states): 44 s on 16 vCPUs (Intel Xeon)."]}}